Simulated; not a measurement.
{"formula": "LiMgPd4Sn2", "space_group": "R-3m", "property": "optical response and colour of a metal", "method": {"name": "r²SCAN", "program": "dft", "known_error": "In our tests on 21 metals, its reflectance near 633 nm missed the measured one by 4 percentage points in the median, but by 19 to 28 in copper, TiN and AuAl₂, and in an earlier test by 38 in VN."}, "notes": ["The spectrum is that of independent particles, without local fields or spin–orbit coupling. The free electrons' damping isn't calculated, but taken as 0.1 eV. The transitions between bands are smeared by 0.1 eV, and their lifetimes, which would smooth peaks and dips, are left out.", "A reflectance is a flat surface's at normal incidence, and the colour is that of its mirror reflection in daylight. They and ε are means over polarisations. The film is free-standing and has that mean ε, and the sunlight is AM1.5G. The sphere is far smaller than the wavelength, and a value for a range is a mean over photon energy. The dip is the lowest clear local minimum from 390 to 750 nm, and its place is only rough.", "The lowest plasmon is taken as the first energy at which ε₁ rises through zero with an ε₂ under 2, or under 5 if that zero is sharp. The strongest peak of energy loss can lie far higher. Over 8 eV ε₁ often grazes zero, so the plasmon can be many eV wide, and another zero could have counted. Its energy hasn't been tested against measurement."], "values": {"unscreened_plasma_energy_of_free_electrons_eV": 7.23, "least_unscreened_plasma_energy_over_polarisations_eV": 7.0, "polarisation_of_plasmon_and_onset": "none, as they are those of the mean ε", "lowest_plasmon_eV": 12.3, "interband_onset_eV": null, "reflectance_percent": {"450 nm": 22, "550 nm": 51, "633 nm": 76, "650 nm": 80}, "permittivity_at_633_nm": {"ε1": -6.7, "ε2": 3.0}, "dip_in_reflectance": {"wavelength_nm": 460, "reflectance_percent": 22}, "interband_ε2": {"0.5 eV": 24, "0.75 eV": 6.3, "1 eV": 2.7, "1.25 eV": 1.4, "1.5 eV": 0.99, "2 eV": 2.4, "3 eV": 5.2, "5 eV": 5.8}, "plasmonic_quality_−ε1/ε2_at_633_nm": 2.3, "colour_CIELAB": {"L*": 77, "a*": 12, "b*": 38, "C*": 40}, "sunlight_absorbed_by_an_opaque_piece_percent": 27, "daylight_through_a_10_nm_film_percent": 67, "width_of_hyperbolic_range_eV": 0.0, "absorption_of_a_small_sphere_in_water_um2_per_um3": {"400 to 700 nm": 38, "700 to 1350 nm": 1.6}, "mean_interband_ε2_from_800_to_2500_nm": 4.8}, "structure": {"cell": {"a": 4.507, "c": 22.114}, "sites": [["Li", "3a", 0, 0, 0], ["Mg", "3b", 0, 0, 0.5], ["Pd", "6c", 0, 0, 0.1259], ["Pd", "6c", 0, 0, 0.3761], ["Sn", "6c", 0, 0, 0.2527]], "relaxed_in": "r²SCAN", "starting_structure": "a calculated one from the Alexandria database"}, "ground_state": {"method": "r²SCAN", "program": "dft", "energy_above_hull_meV_per_atom": 0, "magnetic_order": "none"}, "notes_on_the_results": {"notes": ["The free electrons' plasma energy is 7.23 eV (7.3 across c and 7.0 along c). The mean ε₁ first rises through zero at 2.53 eV, but with an ε₂ of 3.6 that is too damped to count as a plasmon. With such a loss a zero counts only if its width is under a fifth of its energy, and this one's width is 0.72 eV. The lowest zero that is sharp, or has little loss, is the plasmon at 12.30 eV.", "Up to 8 eV, the mean ε₂ of the transitions between bands has a local peak of 10 at 3.9 eV. It is already over 1 at 0.3 eV, the lowest energy that is looked at, so no onset is given. A clear window, in which it stays under 1 just above the plasmon, is looked for only where the plasmon lies under 5 eV.", "Between 0.5 and 5 eV, a small sphere of it in water absorbs with its most prominent peak at 2.21 eV, where its cross-section for each volume is 71 μm² per μm³ and ε is −3.3 + 3.3i. The sphere's plasmon needs ε₁ near −3.5 and a small ε₂."]}, "run_times": {"this_property": ["r²SCAN single point with independent-particle optics (8 atoms, 500 k-points, 118 bands, k·p interpolation between the k-points): 1.8 min on 4 vCPUs (Intel Xeon)."]}}